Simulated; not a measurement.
{"material": "amorphous Sn₇₁Ga₁₆Zn₁₃ oxide", "nominal_atomic_percent": {"Ga": 5.73, "O": 64.16, "Sn": 25.45, "Zn": 4.66}, "how_its_cells_were_made": "The learned potential PET-MAD-S 1.6 cooled 6 melts of about 102 atoms (starting temperature 3100 to 3700 K) at 68 to 81 K/ps, with its pressure corrected to DFT's, to 45% of their starting temperature, and then to 300 K in a few ps. VASP, in r²SCAN+rVV10 without spin, then relaxed each glass's atoms and volume at 0 K. Springs kept the hot anions from pairing. So fast a quench leaves more disorder than a real glass has, and the composition may really crystallise or unmix.", "cells": 6, "density": {"method": "The volume that VASP's r²SCAN+rVV10 gave after the learned potential's quench.", "known_error": "It was 4% from the measured density (root mean square) in 45 oxide glasses and dense films.", "g_per_cm3": 6.24}, "thermal_conductivity": {"method": "Calculated by the harmonic theory of Allen and Feldman, in r²SCAN+rVV10 without spin, by our plane-wave PAW DFT code. That relaxed each cell's atoms again at its volume, to 0.003 eV/Å, and found its force constants by perturbation theory, at 500 eV and Γ. They were interpolated to 4×4×4 wavevectors, with the long-ranged forces of the Born charges. A mode's diffusivity sums its couplings to the others by the heat flux, and we gave that sum's delta function a Gaussian's standard deviation of 1 to 1.1 meV, which is four spacings of the lower half of the modes. The modes have Bose–Einstein statistics, and the structure is frozen at every temperature. Anharmonicity, the long free paths of sound waves, any electrons' heat and a film's interfaces are left out.", "known_error": "It usually reads low, and it failed its check on films. For about 55 bulk oxide glasses at room temperature, it gave a median 0.8 of the measured value, and 0.65 to 1.1 for eight in ten. About a quarter of those were measured as diffusivities, which we multiplied by our own heat capacities. For 19 oxide and nitride films the median was 0.8 too, but that range was 0.5 to 1.6, and it predicted the changes between one laboratory's films no better than assuming none. In–Zn and In–Ga–Zn oxides read 0.45 to 0.75, and no oxide of Hf or Zr could be checked. Other temperatures are nearly unchecked, and the cold values can be much lower still, as Si₃N₄'s was at 100 K.", "numerical_tests": "In tests on three to fourteen oxide cells each, other k-points, a higher cutoff or HSE06 moved the value at 300 K by under 2%. Twice the atoms moved Al₂O₃'s by 2%, and SiO₂'s by −1 ± 8%. VASP's force constants, with our own sum, agreed within 3% in two cells.", "cautions": ["Some of these results are doubtful; see the notes after them."], "at_300_k_w_per_m_k": 0.803, "its_standard_error_over_the_cells": 0.02, "by_cell_at_300_k_w_per_m_k": {"1": 0.845, "2": 0.872, "3": 0.766, "4": 0.803, "5": 0.772, "6": 0.76}, "thermal_diffusivity_at_300_k_mm2_per_s": 0.325, "by_temperature_w_per_m_k": {"100 K": 0.435, "150 K": 0.581, "200 K": 0.682, "250 K": 0.753, "300 K": 0.803, "400 K": 0.865, "500 K": 0.899, "600 K": 0.92}, "notes_on_the_results": {"cautions": ["In cell 6, some interpolated modes away from Γ are imaginary, and are left out."]}}, "minimum_thermal_conductivity": {"method": "Cahill and Pohl's formula, for comparison, with the speeds of sound from Voigt's averages of VASP's r²SCAN+rVV10 elastic constants. For those a learned potential proposed how the ions follow a strain.", "known_error": "For about 75 oxides and nitrides, the value at 300 K was a median 1.0 times the measured one, and 0.7 to 1.6 for eight in ten. Such cells' Young's moduli average about a fifth under the measured ones, so the speeds are probably a tenth low.", "longitudinal_and_transverse_speeds_km_per_s": [5.06, 2.64], "at_300_k_w_per_m_k": 0.95, "at_high_temperature_w_per_m_k": 1.1}, "thermodynamics": {"method": "Our harmonic sums over the same r²SCAN+rVV10 modes of our DFT code, at constant volume.", "known_error": "They weren't checked against measurements. They leave out anharmonicity, expansion, the glass transition and the configurational entropy.", "heat_capacity_j_per_g_k": {"100 K": 0.167, "150 K": 0.249, "200 K": 0.313, "250 K": 0.361, "300 K": 0.396, "400 K": 0.442, "500 K": 0.468, "600 K": 0.484}, "vibrational_entropy_at_300_k_j_per_k_and_mole_of_atoms": 20.0, "zero_point_energy_mev_per_atom": 68.2}, "vibrations": {"method": "Our sums over the same harmonic r²SCAN+rVV10 modes and Allen–Feldman diffusivities of our DFT code, with the cells pooled. A participation ratio is 1 where all atoms share a mode's energy equally.", "known_error": "They weren't checked against measurements. In four cells of various glasses, VASP's wavenumbers agreed within about 5 cm⁻¹ (root mean square). So small a cell describes the lowest band poorly, and overstates a localised mode's participation ratio.", "columns": ["per cent of the modes", "their mean diffusivity in mm²/s", "per cent of the conductivity at 300 K", "their mean participation ratio at Γ", "per cent of the infrared intensity at Γ, by the Born charges of every cell"], "by_wavenumber_per_cm": {"0 to 50": [1.7, 0.895, 6.0, 0.16, 0.4], "50 to 100": [7.2, 0.503, 14.7, 0.26, 1.2], "100 to 150": [10.2, 0.433, 17.5, 0.32, 1.8], "150 to 200": [9.8, 0.398, 15.0, 0.37, 3.7], "200 to 250": [9.3, 0.331, 11.4, 0.39, 6.1], "250 to 300": [8.3, 0.268, 7.9, 0.39, 8.0], "300 to 350": [6.6, 0.219, 4.9, 0.34, 8.3], "350 to 400": [5.2, 0.182, 3.0, 0.25, 8.5], "400 to 450": [5.4, 0.201, 3.2, 0.24, 10.2], "450 to 500": [6.0, 0.243, 3.9, 0.24, 11.1], "500 to 550": [5.9, 0.252, 3.6, 0.25, 12.4], "550 to 600": [5.5, 0.255, 3.2, 0.24, 8.8], "600 to 650": [5.1, 0.239, 2.5, 0.22, 7.5], "650 to 700": [5.1, 0.203, 1.9, 0.18, 5.2], "700 to 750": [4.3, 0.135, 0.9, 0.13, 3.5], "750 to 800": [2.7, 0.068, 0.3, 0.06, 1.9], "800 to 850": [1.3, 0.026, 0.0, 0.03, 1.0], "850 to 900": [0.3, 0.022, 0.0, 0.02, 0.4]}}, "dielectric_response": {"method": "Perturbation theory in r²SCAN+rVV10 by our DFT code, on a shifted 2×2×2 mesh, with the ions' part from the harmonic modes at Γ. One soft mode can dominate that part in a cell, so these are medians over every cell.", "known_error": "These weren't themselves checked against measurements. In 356 oxide cells both constants were a median 2% above those of a method in VASP, whose static constant erred by about 25% against measured oxides. That one was 1.6 to 1.8 times too high for five of nine films with much La or Zr, and only 0.4 to 0.6 of the four highest measured constants, those of Nb₂O₅, SrTa₂O₆, LaLuO₃ and a bismuth borate.", "electronic_dielectric_constant": 4.18, "static_dielectric_constant": 15.9, "mean_born_charges_e": {"Ga": 3.02, "O": -2.05, "Sn": 4.06, "Zn": 2.25}}, "run_times": ["r²SCAN+rVV10 relaxation, perturbation theory with a field and Allen–Feldman sums in our DFT code, 6 runs (100 to 103 atoms): 532 to 712 s each on 16 vCPUs (AMD EPYC)."]}